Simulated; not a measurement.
{"formula": "Na6SnO5", "space_group": "I4mm", "property": "band gap", "method": {"name": "HSE06, without phonons or spin–orbit coupling, but for the values that name the coupling", "program": "dft", "known_error": "In our tests on 31 oxides and halides of Zn, Cd, Ga, In, Ge, Sn or Sb, HSE06's gap was nearly always narrower than the measured one, by 0.55 eV on average."}, "notes": ["The change that spin–orbit coupling makes to the gap is from HSE06 made self-consistent with it."], "values": {"band_gap_eV": 3.44, "gap_type": "direct", "valence_top_at": "Γ", "conduction_bottom_at": "Γ", "least_direct_gap_eV": 3.44, "band_gap_with_spin_orbit_eV": 3.44, "least_direct_gap_with_spin_orbit_eV": 3.44}, "structure": {"cell": {"a": 7.58, "c": 5.452}, "sites": [["Na", "4b", 0, 0.5, 0], ["Na", "8c", 0.1988, 0.1988, 0.1088], ["Sn", "2a", 0, 0, 0.6665], ["O", "2a", 0, 0, 0.2992], ["O", "8d", 0.2648, 0, 0.7621]], "relaxed_in": "r²SCAN", "starting_structure": "a calculated one, made by putting other elements into a structure from the Materials Project or the Crystallography Open Database and relaxing it with the learned potential PET-OMat"}, "ground_state": {"method": "r²SCAN", "program": "dft", "energy_above_hull_meV_per_atom": 10, "band_gap_eV": 2.45, "band_gap_with_spin_orbit_eV": 2.45, "magnetic_order": "none"}, "run_times": {"this_property": ["HSE06 single point with band energies (12 atoms, 81 k-points, bands at 4 k-points): 36 s on 16 vCPUs (Intel Xeon).", "HSE06 single point (12 atoms, 3×3×3 k-mesh): 12 s on 16 vCPUs (Intel Xeon).", "HSE06+SOC single point (12 atoms, 3×3×3 k-mesh): 72 s on 16 vCPUs (Intel Xeon).", "Together these used 32 vCPU-minutes."]}}